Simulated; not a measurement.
{"step": "Ti(N(CH3)2)2Cl2* + H* → Ti(N(CH3)2)Cl2* + HN(CH3)2*", "face": "TiN(100)", "about": "Part of a network of reactions for the thermal atomic layer deposition of TiN on itself. The slab was cut from the crystal at rev-vdW-DF2's lattice (a = 4.230 Å), and is 6.4 Å thick, with its lowest 50% of atoms held and N and Ti outermost. In rev-vdW-DF2 it had the lowest surface energy of 6 endings with the film's own formula, of 6 low-index faces that aren't polar, each in its smallest cell. In rev-vdW-DF2's tests of this slab with Cl, CO and an adatom, a finer k-mesh than the energies' moved an energy of adsorption by up to 0.03 eV (1.4%), a wider cell (where the site was the same) by 0.010 eV (0.5%), and more held layers by 0.12 eV (6.2%), where the percentages are of those energies' mean size. Its low work function can bring the program's warning of density in the vacuum, but 7.5 Å more vacuum moved the energies of NH₃, NH₂ and Br by under 0.001 eV (0.1% of their binding). Vibrations are taken on a rigid slab, so by the reduced mass the stretch of a bond to one of its N, other than H's, can be a quarter or more too low.", "method": "Plane-wave PAW DFT in our DFT code. rev-vdW-DF2 made the structures and vibrations, from starts that learned potentials proposed, and r²SCAN+rVV10, optB88-vdW and RPBE are single points on those structures. optB88-vdW is close kin to rev-vdW-DF2, so their agreement shows little, and RPBE has no dispersion, so it binds large fragments too weakly. A star marks what is adsorbed. Each fragment is alone in its cell on a clean face, where a film that grows is crowded and rough. Energies are electronic, with no zero-point energy unless they say so. The slab is Ti48N48, with its lowest 48 atoms held, in a cell of 1.07 nm² by 25 Å, with a dipole correction. Its k-mesh is 2×2 shifted for structures and 3×3 for energies, which are extrapolated from a Gaussian smearing of 0.2 eV. Each energy had a search for lower electronic states. rev-vdW-DF2's also tested for a magnet, and the other methods have spin only where it found one. Wavenumbers are with the slab held still, so by the reduced mass the stretch of a bond to one of its atoms is too low, by up to about half where that atom is much the lighter. Reactants and products are each at their lowest found, and apart, from runs that aren't among those timed here. For a metal complex that any cycle doses, a whole silane, H2, O2, O3 and N2O, that is only among the forms in which it lands from the gas. Atoms count as bonded within 1.22 times the sum of their covalent radii plus 0.1 Å, and hollows of different stacking aren't told apart.", "search": "The learned potential PET-MAD began 18 scans and 40 guesses with the bonds half made, and refined the lowest. Another learned potential climbed from 32 copies of the lowest tops. DFT tried 3 of the lowest paths, and a lower one may exist. Moves between sites and conformers are taken to be faster than the step. One calculator jumped between all these structures, which is the likely cause of any warning on its trajectory's energy.", "known_errors": ["Against 15 barriers of small molecules on Ru, Rh, Ir and NiAl, derived from measurements (three are those of functionals that match molecular beams, one of them RPBE), the mean absolute error was 0.41 eV (46% of the mean size) in rev-vdW-DF2, 0.50 (55%) in r²SCAN+rVV10, 0.35 (39%) in optB88-vdW and 0.16 (18%) in RPBE. On average rev-vdW-DF2 put the 7 from the gas 0.56 eV (77%) too low, the 5 splittings on the surface 0.29 eV (31%) too low and the 3 recombinations 0.28 eV (22%) too high. In rev-vdW-DF2, 29 differences between them of over 0.2 eV (0.87 on average) were 58% off, and 86% had the right sign. So rev-vdW-DF2 missed our pass mark (0.2 eV and 25%, with differences under 50% off and 85% right in sign). RPBE met it. Trends between faces are barely tested. No measured case had a halogen, a precursor or a large ligand, or was on Mo or a silicide.", "In all 26 whole reactions that were checked against tabulated enthalpies (of metal halides, carbonyls and RuO₄), all four methods put the way from the gaseous precursor to the film too far uphill, by a mean 1.6 to 1.9 eV a molecule (47% to 57% of the mean size). Their spread doesn't show this error, and how it's shared among the steps is unknown.", "A random 162 steps were searched again on PET-MAD alone, about three times as hard and from another seed. In rev-vdW-DF2 its top was over 0.1 eV lower (about 14% of a typical barrier) in 24, and that much higher in 11. Only 10 of the lower ones were converged saddles that lead to the products, and those were at most 0.5 eV lower.", "As a test of the program alone, VASP made r²SCAN+rVV10 single points on the same structures for 1099 steps of smaller fragments without spin. Its barriers differed from our DFT code's by a mean 0.004 eV (0.6% of their mean size), and by at most 0.03."], "outcome": "The top is a saddle that was converged on DFT's forces, with a negative curvature along its mode. DFT relaxations from its two sides gave the structures before and after it. Those could stop at 0.05 eV/Å, so either may be a shelf and no true minimum. It's the highest point of a path of several stages, not all of which DFT followed.", "top_above_the_reactants_eV": {"rev-vdW-DF2": 1.36, "r²SCAN+rVV10": 1.58, "optB88-vdW": 1.48, "RPBE": 1.07, "range": "0.51 eV, 37% of their mean size (0.22 eV without RPBE)"}, "reaction_energy_eV": {"rev-vdW-DF2": 0.46, "r²SCAN+rVV10": 0.75, "optB88-vdW": 0.57, "RPBE": 0.02, "range": "0.73 eV, 162% of their mean size (0.29 eV without RPBE)", "signs": "too near zero to tell"}, "rates": {"about": "By transition-state theory, at kT/h over the highest in free energy of the top and the two sides, with no tunnelling, diffusion or count of equivalent paths. Where two fragments meet, a constant is per site, and is to be multiplied by both coverages. The adsorbate's atoms vibrate harmonically on a rigid slab, with imaginary modes and those under 50 cm⁻¹ raised to that, which understates the entropy of what is loosely bound.", "°C": [200, 300, 400], "forward": {"rev-vdW-DF2_zero_point_change_to_the_top_eV": -0.02, "rev-vdW-DF2_prefactor_over_the_top_at_300_°C_per_s": "4.6e+13", "log10_rate_constant_per_s": {"rev-vdW-DF2": [-0.7, 1.8, 3.6], "r²SCAN+rVV10": [-3.0, -0.1, 2.0], "optB88-vdW": [-2.0, 0.8, 2.8], "RPBE": [2.4, 4.4, 5.9], "range": [5.4, 4.5, 3.9], "range_without_RPBE": [2.3, 1.9, 1.6]}}, "backward": {"rev-vdW-DF2_zero_point_change_to_the_top_eV": -0.17, "rev-vdW-DF2_prefactor_over_the_top_at_300_°C_per_s": "3.5e+11", "log10_rate_constant_per_s": {"rev-vdW-DF2": [3.7, 5.1, 6.1], "r²SCAN+rVV10": [4.6, 5.8, 6.7], "optB88-vdW": [3.7, 5.1, 6.1], "RPBE": [2.2, 3.9, 5.0], "range": [2.4, 1.9, 1.7], "range_without_RPBE": [0.9, 0.7, 0.6]}}}, "in_rev-vdW-DF2": {"apart": {"Ti(N(CH3)2)2Cl2*": "Ti to 1 N and 4 Ti; N to 1 Ti (×2); Cl to 1 Ti (×2)", "H*": "H to 1 Ti", "Ti(N(CH3)2)Cl2*": "Ti to 1 N and 4 Ti; N to 1 Ti; Cl to 1 Ti (×2)", "HN(CH3)2*": "N to 1 Ti"}, "along_the_path": {"before": {"eV_against_the_top_on_the_structures_mesh": -1.33, "parting_Ti1–N6_Å": 1.93, "forming_N6–H22_Å": 2.48, "bonded": "Ti to 1 N and 4 Ti; N to 1 Ti; Cl to 1 Ti (×2); H to 1 Ti"}, "top": {"eV_against_the_top_on_the_structures_mesh": 0.0, "parting_Ti1–N6_Å": 2.08, "forming_N6–H22_Å": 1.33, "bonded": "Ti to 1 N and 4 Ti; N to 1 Ti; Cl to 1 Ti (×2)"}, "after": {"eV_against_the_top_on_the_structures_mesh": -0.88, "parting_Ti1–N6_Å": 2.26, "forming_N6–H22_Å": 1.02, "bonded": "Ti to 1 N and 4 Ti; N to 1 Ti; Cl to 1 Ti (×2)"}}, "at_the_top": {"bonds_to_the_slab_Å": {"Ti1–N(s)": [2.04], "Ti1–Ti(s)": [2.92, 2.97, 3.12, 3.22], "N15–Ti(s)": [2.25], "Cl20–Ti(s)": [2.48], "Cl21–Ti(s)": [2.52]}, "own_bonds_Å": {"Ti1–N6": 2.08, "C2–N6": 1.46, "N6–C7": 1.46, "Ti1–N15": 2.16, "C11–N15": 1.47, "N15–C16": 1.47, "Ti1–Cl20": 2.48, "Ti1–Cl21": 2.47, "Ti1–H22": 1.91, "N6–H22": 1.33}, "bader_charge_e": -0.65, "bader_charges_e": {"Ti1": 1.68, "C2": 0.33, "N6": -1.02, "C7": 0.33, "C11": 0.3, "N15": -1.15, "C16": 0.31, "Cl20": -0.68, "Cl21": -0.68}, "work_function_eV": {"clean": 3.17, "with_it": 3.28}, "d_band_centre_of_the_bonded_atoms_when_clean_eV": 0.79, "largest_move_of_a_slab_atom_Å": 0.15, "wavenumbers_cm-1": "1278i 70 73 82 93 107 141 160 164 176 186 194 201 218 222 227 238 262 279 282 288 318 324 378 400 423 497 500 897 904 999 1010 1034 1053 1080 1085 1103 1109 1168 1196 1211 1363 1379 1392 1404 1408 1413 1424 1428 1433 1436 1444 1449 1473 2760 2836 2873 2880 2882 2911 2937 2959 3008 3023 3031 3059", "structure_Å": "Ti1 0.00 0.00 2.11; C2 1.72 -0.25 4.62; H3 1.53 0.38 5.50; H4 2.75 -0.65 4.70; H5 1.01 -1.09 4.66; N6 1.52 0.55 3.41; C7 2.27 1.80 3.49; H8 3.33 1.62 3.72; H9 1.83 2.44 4.28; H10 2.19 2.34 2.54; C11 -0.63 -3.05 2.83; H12 -1.65 -2.81 2.51; H13 -0.39 -4.10 2.55; H14 -0.61 -3.00 3.94; N15 0.35 -2.13 2.24; C16 1.67 -2.64 2.65; H17 2.48 -1.95 2.38; H18 1.86 -3.63 2.19; H19 1.71 -2.82 3.74; Cl20 -0.71 2.35 2.45; Cl21 -2.40 -0.41 2.49; H22 1.90 0.17 2.19; Ti(s) -2.37 -0.38 -0.03; Ti(s) 0.19 -2.07 -0.01; Ti(s) 1.90 0.46 -0.05; Ti(s) -0.66 2.18 -0.03; N(s) -0.23 0.05 0.08"}}, "run_times": ["a search for a fragment's poses with the learned potential PET-MAD (117 atoms): 1,546 s on 16 vCPUs (AMD EPYC).", "a search for a step's saddles with the learned potential PET-MAD (118 atoms): 1,657 s on 16 vCPUs (Intel Xeon).", "rev-vdW-DF2 search for a saddle and its ends in our DFT code, with the learned potential PET-MAD choosing the steps, 2 runs (118 atoms): 1,458 to 3,408 s each on 16 vCPUs (Intel Xeon).", "rev-vdW-DF2 relaxation of a slab in our DFT code (96 atoms): 72 s on 16 vCPUs (Intel Xeon).", "rev-vdW-DF2 single point on a slab in our DFT code, with a search for lower electronic states, 3 runs (96 to 118 atoms): 53 to 384 s each on 16 vCPUs (AMD EPYC, Intel Xeon).", "r²SCAN+rVV10 single point on a slab in our DFT code, with a search for lower electronic states, 2 runs (96 to 118 atoms): 141 to 257 s each on 16 vCPUs (AMD EPYC, Intel Xeon).", "optB88-vdW single point on a slab in our DFT code, with a search for lower electronic states, 2 runs (96 to 118 atoms): 53 to 174 s each on 16 vCPUs (AMD EPYC, Intel Xeon).", "RPBE single point on a slab in our DFT code, with a search for lower electronic states, 2 runs (96 to 118 atoms): 62 to 125 s each on 16 vCPUs (Intel Xeon).", "searches for saddles and their ends with a learned potential, and not DFT (118 atoms): 19 s on one shared H100.", "rev-vdW-DF2 force constants of an adsorbate by finite differences in our DFT code, 4 runs (118 atoms): 572 to 2,126 s each on 16 vCPUs (AMD EPYC, Intel Xeon)."]}